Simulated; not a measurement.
{"step": "PF3* → PF2* + F*", "face": "tetragonal MoSi₂(110)", "about": "Part of a network of reactions for the thermal atomic layer deposition of MoSi2 on itself. The slab was cut from the crystal at rev-vdW-DF2's lattice (a = 3.215, c = 7.867 Å), and is 6.8 Å thick, with its lowest 50% of atoms held and Mo and Si outermost. In rev-vdW-DF2 its surface energy is 8% above that of the lowest face that was tried, (112), at chemical potentials midway between those of the film's equilibria with its two neighbouring solids. In rev-vdW-DF2's tests of this slab with Cl, CO and an adatom, a finer k-mesh than the energies' moved an energy of adsorption by up to 0.005 eV (0.2%), a wider cell (where the site was the same) by 0.007 eV (0.3%), and more held layers by 0.04 eV (2.1%), where the percentages are of those energies' mean size. The film is taken to be this form of the crystal, though it may grow in another, or be amorphous.", "method": "Plane-wave PAW DFT in our DFT code. rev-vdW-DF2 made the structures and vibrations, from starts that learned potentials proposed, and r²SCAN+rVV10, optB88-vdW and RPBE are single points on those structures. optB88-vdW is close kin to rev-vdW-DF2, so their agreement shows little, and RPBE has no dispersion, so it binds large fragments too weakly. A star marks what is adsorbed. Each fragment is alone in its cell on a clean face, where a film that grows is crowded and rough. Energies are electronic, with no zero-point energy unless they say so. The slab is Mo28Si56, with its lowest 42 atoms held, in a cell of 1.25 nm² by 22.5 Å, with a dipole correction. Its k-mesh is 2×2 shifted for structures and 3×3 for energies, which are extrapolated from a Gaussian smearing of 0.2 eV. Each energy had a search for lower electronic states. rev-vdW-DF2's also tested for a magnet, and the other methods have spin only where it found one. Wavenumbers are with the slab held still, so by the reduced mass the stretch of a bond to one of its atoms is too low, by up to about half where that atom is much the lighter. Reactants and products are each at their lowest found, and apart, from runs that aren't among those timed here. Free molecules and solids were relaxed in rev-vdW-DF2 too, in cells and meshes of their own, and each method has one cutoff for them and the slab. Atoms count as bonded within 1.22 times the sum of their covalent radii plus 0.1 Å, and hollows of different stacking aren't told apart.", "search": "The learned potential PET-MAD began 18 scans and 40 guesses with the bonds half made, and refined the lowest, which it also tried at 24 other places. Another learned potential climbed from 32 copies of the lowest tops. DFT tried 2 of the lowest paths, and a lower one may exist. Moves between sites and conformers are taken to be faster than the step. One calculator jumped between all these structures, which is the likely cause of any warning on its trajectory's energy.", "known_errors": ["Against 15 barriers of small molecules on Ru, Rh, Ir and NiAl, derived from measurements (three are those of functionals that match molecular beams, one of them RPBE), the mean absolute error was 0.41 eV (46% of the mean size) in rev-vdW-DF2, 0.50 (55%) in r²SCAN+rVV10, 0.35 (39%) in optB88-vdW and 0.16 (18%) in RPBE. On average rev-vdW-DF2 put the 7 from the gas 0.56 eV (77%) too low, the 5 splittings on the surface 0.29 eV (31%) too low and the 3 recombinations 0.28 eV (22%) too high. In rev-vdW-DF2, 29 differences between them of over 0.2 eV (0.87 on average) were 58% off, and 86% had the right sign. So rev-vdW-DF2 missed our pass mark (0.2 eV and 25%, with differences under 50% off and 85% right in sign). RPBE met it. Trends between faces are barely tested. No measured case had a halogen, a precursor or a large ligand, or was on Mo or a silicide.", "A random 162 steps were searched again on PET-MAD alone, about three times as hard and from another seed. In rev-vdW-DF2 its top was over 0.1 eV lower (about 14% of a typical barrier) in 24, and that much higher in 11. Only 10 of the lower ones were converged saddles that lead to the products, and those were at most 0.5 eV lower.", "As a test of the program alone, VASP made r²SCAN+rVV10 single points on the same structures for 1099 steps of smaller fragments without spin. Its barriers differed from our DFT code's by a mean 0.004 eV (0.6% of their mean size), and by at most 0.03."], "outcome": "The top is a saddle that was converged on DFT's forces, with a negative curvature along its mode. DFT relaxations from its two sides gave the structures before and after it. Those could stop at 0.05 eV/Å, so either may be a shelf and no true minimum.", "top_above_the_reactants_eV": {"rev-vdW-DF2": 0.76, "r²SCAN+rVV10": 0.87, "optB88-vdW": 0.76, "RPBE": 0.87, "range": "0.11 eV, 13% of their mean size (0.11 eV without RPBE)"}, "top_above_the_free_molecule_eV": {"rev-vdW-DF2": -0.99, "r²SCAN+rVV10": -1.13, "optB88-vdW": -0.97, "RPBE": -0.29, "range": "0.84 eV, 99% of their mean size (0.16 eV without RPBE)", "signs": "agree"}, "reaction_energy_eV": {"rev-vdW-DF2": 0.25, "r²SCAN+rVV10": 0.36, "optB88-vdW": 0.22, "RPBE": 0.31, "range": "0.14 eV, 49% of their mean size (0.14 eV without RPBE)", "signs": "agree"}, "rates": {"about": "By transition-state theory, at kT/h over the highest in free energy of the top and the two sides, with no tunnelling, diffusion or count of equivalent paths. Where two fragments meet, a constant is per site, and is to be multiplied by both coverages. The adsorbate's atoms vibrate harmonically on a rigid slab, with imaginary modes and those under 50 cm⁻¹ raised to that, which understates the entropy of what is loosely bound.", "°C": [200, 300, 400], "forward": {"rev-vdW-DF2_zero_point_change_to_the_top_eV": -0.04, "rev-vdW-DF2_prefactor_over_the_top_at_300_°C_per_s": "2.2e+12", "log10_rate_constant_per_s": {"rev-vdW-DF2": [4.6, 6.0, 6.9], "r²SCAN+rVV10": [3.4, 5.0, 6.1], "optB88-vdW": [4.6, 6.0, 6.9], "RPBE": [3.5, 5.0, 6.2], "range": [1.2, 1.0, 0.8], "range_without_RPBE": [1.2, 1.0, 0.8]}}, "backward": {"rev-vdW-DF2_zero_point_change_to_the_top_eV": 0.0, "rev-vdW-DF2_prefactor_over_the_top_at_300_°C_per_s": "3.1e+12", "log10_rate_constant_per_s": {"rev-vdW-DF2": [7.0, 8.0, 8.7], "r²SCAN+rVV10": [7.0, 8.0, 8.7], "optB88-vdW": [6.7, 7.7, 8.4], "RPBE": [6.5, 7.6, 8.3], "range": [0.5, 0.4, 0.4], "range_without_RPBE": [0.3, 0.3, 0.3]}}, "from_the_gas": {"about": "Of an ideal gas that is trapped at every collision, and then either leaves or takes this step, on 15 sites a nm².", "collisions_per_site_and_s_at_10_Pa": [8600.0, 7800.0, 7200.0], "log10_chance_per_collision": {"rev-vdW-DF2": [0.0, 0.0, 0.0], "r²SCAN+rVV10": [0.0, 0.0, 0.0], "optB88-vdW": [0.0, 0.0, 0.0], "RPBE": [-1.6, -2.0, -2.2], "range": [1.6, 2.0, 2.2], "range_without_RPBE": [0.0, 0.0, 0.0]}}}, "in_rev-vdW-DF2": {"apart": {"PF3*": "P to 1 Mo", "F*": "F to 1 Mo", "PF2*": "P to 1 Mo and 1 Si"}, "along_the_path": {"before": {"eV_against_the_top_on_the_structures_mesh": -0.79, "parting_P2–F4_Å": 1.59, "bonded": "P to 1 Mo"}, "top": {"eV_against_the_top_on_the_structures_mesh": 0.0, "parting_P2–F4_Å": 2.05, "bonded": "P to 1 Mo and 1 Si; F to 1 Si"}, "after": {"eV_against_the_top_on_the_structures_mesh": -0.17, "parting_P2–F4_Å": 2.75, "bonded": "P to 1 Mo; F to 1 Si"}}, "at_the_top": {"bonds_to_the_slab_Å": {"P2–Mo(s)": [2.23], "P2–Si(s)": [2.85], "F4–Si(s)": [1.87]}, "own_bonds_Å": {"F1–P2": 1.59, "P2–F3": 1.59, "P2–F4": 2.05}, "bader_charge_e": -0.75, "bader_charges_e": {"F1": -0.79, "P2": 1.65, "F3": -0.79, "F4": -0.81}, "work_function_eV": {"clean": 4.45, "with_it": 4.72}, "d_band_centre_of_the_bonded_atoms_when_clean_eV": -0.11, "largest_move_of_a_slab_atom_Å": 0.25, "wavenumbers_cm-1": "195i 50 98 103 188 229 250 286 380 465 790 818", "structure_Å": "F1 0.00 0.00 3.16; P2 -0.80 0.88 2.11; F3 -1.69 1.62 3.19; F4 -2.23 -0.58 2.09; Si(s) -2.21 -0.73 0.22; Mo(s) -0.46 1.34 -0.05"}}, "notes": ["No barrier was sought between the gas and its adsorbed state."], "run_times": ["a search for a fragment's poses with the learned potential PET-MAD (88 atoms): 594 s on 16 vCPUs (AMD EPYC).", "a search for a step's saddles with the learned potential PET-MAD (88 atoms): 1,502 s on 16 vCPUs (Intel Xeon).", "rev-vdW-DF2 search for a saddle and its ends in our DFT code, with the learned potential PET-MAD choosing the steps (88 atoms): 814 s on 16 vCPUs (Intel Xeon).", "rev-vdW-DF2 relaxation of a slab in our DFT code (84 atoms): 23 s on 16 vCPUs (AMD EPYC).", "rev-vdW-DF2 single point on a slab in our DFT code, with a search for lower electronic states, 3 runs (84 to 88 atoms): 35 to 367 s each on 16 vCPUs (AMD EPYC, Intel Xeon).", "r²SCAN+rVV10 single point on a slab in our DFT code, with a search for lower electronic states, 2 runs (84 to 88 atoms): 155 to 251 s each on 16 vCPUs (AMD EPYC, Intel Xeon).", "optB88-vdW single point on a slab in our DFT code, with a search for lower electronic states, 2 runs (84 to 88 atoms): 33 to 63 s each on 16 vCPUs (AMD EPYC, Intel Xeon).", "RPBE single point on a slab in our DFT code, with a search for lower electronic states, 2 runs (84 to 88 atoms): 28 to 101 s each on 16 vCPUs (AMD EPYC, Intel Xeon).", "searches for saddles and their ends with a learned potential, and not DFT (88 atoms): 9 s on one shared H100.", "rev-vdW-DF2 force constants of an adsorbate by finite differences in our DFT code (88 atoms): 354 s on 16 vCPUs (AMD EPYC)."]}